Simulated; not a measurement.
{"formula": "Ba2LaAlSe5", "space_group": "Cmc2_1", "property": "surface energy and band edges", "of": {"face": "(1 0 0)", "termination": "Ba2LaAlSe5, with Ba2LaAlSe5 at 2.14 Å beneath it as cut"}, "method": {"name": "r²SCAN+rVV10 on a slab, with HSE06 for the band edges that are marked so", "program": "dft", "known_error": "In our tests on ten faces, ionisation energies were on average 0.4 eV off in HSE06 and 0.8 in r²SCAN, and up to 1.1 and 1.7 too low (MgO), and seven faces' affinities 0.3 and 0.4 eV off on average, and up to 0.9 and 1.2; the surface energy is untested."}, "notes": ["The band edges are the crystal's own, and leave out the face's states in the gap.", "The cut breaks 9.4 Ba–Se (3.23 to 3.51 Å), 3.1 La–Se (2.94 to 3.06 Å) and 1.6 Al–Se (2.52 Å) bonds per nm², for the two new faces together.", "The slab is bare and stoichiometric. A learned potential (PET-OMat) chose its cut and starting positions, from which r²SCAN+rVV10 relaxed it, with its middle held. A reconstruction may have been missed.", "The remaining notes are on the crystal's structure and ground state.", "The gap in r²SCAN+rVV10 is typically 20 to 30% too narrow, by our tests."], "caution": "Some of these results are doubtful; see the notes after them.", "values": {"surface_energy_J_per_m2": 0.86, "ionisation_energy_eV": 4.98, "electron_affinity_eV": 2.95, "ionisation_energy_hse06_eV": 5.24, "electron_affinity_hse06_eV": 2.8, "gap_at_face_eV": 1.74, "filled_surface_states_above_valence_top_eV": 0.29, "tensile_surface_stress_averaged_over_directions_N_per_m": 0.3, "outer_atoms_move_out_from_slab_middle_A": {"Ba": -0.22, "La": -0.09, "Al": -0.56, "Se": {"least": -0.05, "greatest": 0.22}}}, "structure": {"cell": {"a": 4.285, "b": 18.887, "c": 13.505}, "sites": [["Ba", "4a", 0, 0.117, 0], ["Ba", "4a", 0, 0.1254, 0.3498], ["La", "4a", 0, 0.1996, 0.654], ["Al", "4a", 0, 0.4462, 0.2682], ["Se", "4a", 0, 0.0327, 0.6739], ["Se", "4a", 0, 0.2972, 0.0055], ["Se", "4a", 0, 0.3218, 0.3133], ["Se", "4a", 0, 0.3515, 0.6737], ["Se", "4a", 0, 0.4953, 0.9201]], "relaxed_in": "r²SCAN+rVV10", "starting_structure": "a calculated one from the Alexandria database", "slab": {"atoms": 144, "thickness_A": 17.1, "surface_cell": {"a": 13.5, "b": 18.89, "gamma": 90.0}}}, "ground_state": {"method": "r²SCAN+rVV10", "program": "dft", "energy_above_hull_meV_per_atom": 26, "magnetic_order": "none"}, "notes_on_the_results": {"notes": ["Relaxing moves Se atoms by up to 1.0 Å, so the values are of a face that has rearranged, and may no longer end as it was cut."]}, "run_times": {"this_property": ["The learned potential PET-OMat, first guess at the structure, which DFT may not use (18 atoms): 9 s on 4 vCPUs (Intel Xeon).", "The learned potential PET-OMat, screening and relaxations of candidate slabs, 4 runs (at most 128 atoms): from 48 s (1 face) to 3.8 min (13 faces) on 16 vCPUs (Intel Xeon), summing to 8.1 min.", "r²SCAN+rVV10 relaxation in a fixed cell, 6 runs (cell with vacuum): from 49 s (54 atoms, 8 k-points, 4 steps) to 2.7 min (144 atoms, 2 k-points, 12 steps) on 16 vCPUs, summing to 11 min.", "r²SCAN+rVV10 single point, 19 runs: from 24 s (36 atoms, 10 k-points, cell with vacuum) to 19 min (72 atoms, 42 k-points, cell with vacuum) on 16 vCPUs, summing to 56 min.", "r²SCAN+rVV10 single point, 6 runs: from 33 s (36 atoms, 3 k-points, cell with vacuum) to 66 s (18 atoms, 48 k-points) on 4 vCPUs (Intel Xeon), summing to 5.2 min.", "r²SCAN+rVV10 single point with band energies, 3 runs (cell with vacuum): from 2.3 min (54 atoms, 10 k-points, bands at 21 k-points) to 22 min (144 atoms, 4 k-points, bands at 9 k-points) on 16 vCPUs (Intel Xeon), summing to 28 min.", "r²SCAN+rVV10 single point with band energies, 2 runs (18 atoms, 20 k-points, bands at 1 k-point): 32 to 35 s each on 4 vCPUs (Intel Xeon).", "HSE06 single point (18 atoms, 20 k-points): 25 s on 32 vCPUs (Intel Xeon).", "HSE06 single point, 3 runs (cell with vacuum): from 64 s (36 atoms, 3 k-points) to 4.3 min (90 atoms, 1 k-point) on 16 vCPUs (Intel Xeon), summing to 7.5 min.", "Together these used 30 vCPU-hours.", "These runs were for 7 cuts of its faces together."]}}